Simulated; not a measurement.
{"material": "amorphous SiO₂/largely crystalline HfO₂ with an oxide layer of 75% Mo and 25% Ti", "family": "dipole layers between amorphous silica and largely crystalline hafnia", "design": {"dopant": "Mo", "codopant": "Ti", "share": 25}, "added_cations_1e14_per_cm2": {"Mo": 5.44, "Ti": 1.81}, "method": "Learned potentials made this structure. NEP89 quenched the two films, and PET-MAD relaxed them, and then, with every mass set to 25 u, melted the middle of the stack at 5000 K, held it at 3200 K for 4.5 ps, cooled it to 1400 K in 9 ps and then to 100 K, and relaxed it. r²SCAN at 500 eV (PAW, Γ point, dipole correction) then relaxed it for up to 12 steps, towards 0.12 eV/Å. Atoms tagged 0 stayed where the potentials put them, and those tagged 2 moved as one body. The undoped stacks' and crystalline oxides' values were calculated beforehand in the DFT code, with the same PAW files. A threshold shift is the vacuum step of a blank, which is the same stack with a layer of HfO₂, less this stack's.", "check_against_measurements": "This method missed its check: for six elements, differences between mean shifts were 0.32 V off, where 0.25 was allowed and predicting no change gives 0.44. That supports a large change's direction, and not its size. The other quantities are unchecked. No measured shift was compared for Mo. Measured with Ti alone, in other stacks: about +0.25 V for 1 nm of its oxide (Maeng et al., Applied Physics Letters 96, 082905, 2010).", "limits": "There is no silicon channel, gate metal or fixed charge, and the layer was put at the interface by hand. The potentials have no explicit long-range electrostatics. PET-MAD's energies favour large dipoles more than r²SCAN's do, so it probably exaggerates differences between layers. The slab's free faces can set its gap. The melt's height is fixed by an assumed volume for each oxide, which the added thickness mostly repeats.", "note": "This is one small glass. Its step scatters from glass to glass by 0.6 to 1.2 V, depending on the layer, so only the mean of many is a prediction. A state's shares are as the DFT code divides it among the atoms, and another division would give other shares.", "zero_of_the_shifts": "The blank only adds HfO₂ to HfO₂, which should shift nothing, yet its vacuum step lies 0.26 ± 0.05 V from that of the stack with no layer, for an unknown cause. So the zero of these shifts is unsure by about that much, and those from the blank were mostly more negative than the measured ones.", "threshold_shift_of_all_cells_V": {"mean": -0.298, "standard_error": 0.073, "cells": 119, "mean_from_the_stack_with_no_layer": -0.015}, "r2SCAN": {"vacuum_step_hafnia_less_silica_eV": -0.422, "slab_gap_eV": 2.191, "highest_filled_state_shares": {"O": 0.95, "Si": 0.0, "Hf": 0.05, "Ti": 0.0, "Mo": 0.0}, "lowest_empty_state_shares": {"O": 0.37, "Si": 0.02, "Hf": 0.0, "Ti": 0.07, "Mo": 0.53}, "threshold_shift_V": -1.2, "largest_force_left_eV_per_angstrom": 0.069, "dopants": {"Mo": {"effective_coordination_number": 3.76, "oxygen_bond_angstrom": 1.772, "share_of_its_oxygens_on_Si": 0.21, "share_of_its_oxygens_on_Hf": 0.33}, "Ti": {"effective_coordination_number": 4.15, "oxygen_bond_angstrom": 1.845, "share_of_its_oxygens_on_Si": 0.25, "share_of_its_oxygens_on_Hf": 0.25}}, "Si_O_Si_bridges": 44, "oxygens_on_one_Si": 8, "O_O_bonds": 0}, "structure_from_the_learned_potentials": {"cell_angstrom": [10.5, 10.5, 30.0], "elements": "O Si O Si O O O Si Si Si Si O O O O O O O Si O O O O O O O O Si Si O O O Si Si Si Si O O O O O Si O Si Si O O Si O O O Si Si Si O O Si O O O O O O O O O O Si Si O O Si O O O O Hf O Hf O Hf O O O O O O O Hf O O O O Hf O Hf Hf Hf Hf Hf O O O O O O O O Hf Hf O O O O O O O O Hf Hf O O Hf O Hf O O Hf O Hf O Hf O O Hf O Hf O Hf Hf O Hf O O O O O O O O O Ti O O O Ti O O Mo O Mo Mo O O Mo O O Mo O O O O O Mo", "tags": "111000110111011110001100110111010010110011110001111000000001000001000001122112111111121221121221221122221211112111222112122222222112112122121122111111111111111111111111111111", "positions_angstrom": [[5.426, 9.112, 11.551], [3.094, 1.757, 12.021], [6.303, 2.352, 9.752], [8.991, 2.382, 6.228], [5.299, 9.043, 7.127], [9.316, 6.219, 5.142], [0.945, 8.048, 14.66], [8.652, 1.016, 11.377], [4.609, 7.704, 7.71], [0.71, 5.418, 10.236], [6.051, 2.481, 11.367], [1.872, 9.744, 9.688], [9.418, 9.768, 7.49], [10.18, 1.11, 11.939], [7.04, 5.465, 9.641], [1.342, 6.937, 10.233], [4.367, 5.068, 9.467], [3.86, 3.095, 8.015], [1.38, 1.75, 6.587], [6.755, 5.609, 5.135], [3.028, 8.172, 11.515], [4.511, 7.885, 9.305], [10.026, 8.776, 5.141], [5.055, 3.831, 5.876], [5.806, 4.065, 11.546], [8.704, 1.314, 9.8], [8.08, 2.36, 7.582], [4.532, 7.915, 10.909], [10.23, 9.014, 15.218], [7.66, 7.528, 12.799], [10.437, 7.407, 7.34], [7.45, 1.917, 12.04], [5.292, 5.45, 5.808], [2.692, 6.386, 6.159], [2.518, 0.648, 9.21], [8.342, 5.941, 8.768], [5.233, 6.54, 11.374], [9.732, 5.486, 9.527], [0.071, 2.704, 6.5], [8.96, 0.892, 5.524], [1.814, 4.437, 9.519], [1.129, 8.538, 10.454], [3.612, 8.529, 14.094], [0.63, 0.073, 12.744], [9.948, 10.167, 5.991], [8.339, 5.241, 7.327], [8.464, 3.611, 5.309], [7.433, 1.6, 8.838], [8.258, 9.947, 11.524], [6.961, 9.929, 14.027], [4.744, 1.707, 12.012], [4.161, 2.634, 6.493], [5.199, 0.071, 7.642], [8.218, 5.172, 5.708], [0.951, 0.298, 5.989], [2.693, 2.35, 5.822], [10.4, 7.28, 5.709], [2.547, 5.174, 7.252], [3.906, 0.121, 8.62], [10.151, 8.713, 9.796], [8.208, 7.57, 8.609], [5.4, 6.366, 7.175], [3.919, 6.022, 5.125], [6.625, 0.3, 8.35], [1.715, 1.569, 8.15], [2.681, 1.616, 10.477], [4.995, 1.237, 6.516], [9.597, 8.398, 8.339], [3.162, 4.442, 8.58], [3.12, 7.67, 7.053], [1.366, 6.71, 5.307], [5.649, 5.263, 10.459], [0.116, 4.579, 19.246], [1.928, 9.724, 24.871], [1.929, 6.226, 24.875], [0.293, 2.664, 21.074], [4.324, 4.554, 20.705], [1.926, 2.724, 24.871], [4.197, 0.885, 20.801], [8.258, 6.2, 20.92], [1.243, 2.812, 19.145], [3.058, 6.231, 20.994], [2.992, 9.654, 21.028], [5.572, 6.257, 21.207], [2.205, 5.403, 17.762], [4.333, 4.476, 22.862], [6.542, 2.459, 17.76], [9.582, 4.482, 22.86], [3.079, 7.975, 24.447], [5.55, 9.804, 21.159], [0.253, 9.735, 21.192], [9.586, 7.974, 22.862], [2.718, 7.927, 19.223], [3.075, 0.974, 24.444], [6.854, 0.977, 23.058], [9.449, 0.802, 17.399], [0.493, 9.724, 23.342], [5.744, 6.226, 23.346], [4.114, 7.962, 20.719], [9.262, 4.39, 20.721], [9.579, 0.981, 22.859], [1.608, 4.476, 23.057], [9.619, 9.728, 24.81], [9.617, 2.729, 24.811], [0.294, 7.945, 19.295], [9.621, 6.226, 24.817], [2.399, 4.33, 15.091], [7.837, 4.637, 18.895], [9.404, 7.998, 20.748], [9.282, 1.008, 20.732], [6.858, 4.477, 23.056], [0.573, 4.916, 11.778], [2.586, 4.042, 19.954], [4.427, 0.849, 16.078], [4.329, 0.976, 22.861], [7.18, 6.226, 24.874], [4.37, 9.727, 24.819], [8.188, 9.773, 20.985], [6.809, 6.419, 19.513], [8.325, 0.976, 24.443], [5.008, 0.516, 18.895], [4.37, 6.224, 24.815], [8.329, 7.975, 24.446], [1.613, 7.975, 23.055], [3.075, 4.474, 24.445], [7.177, 2.728, 24.872], [6.86, 7.974, 23.057], [5.74, 2.727, 23.345], [7.179, 9.725, 24.872], [6.798, 9.674, 19.425], [8.126, 0.646, 18.851], [5.741, 9.725, 23.346], [2.838, 2.585, 17.561], [8.04, 8.058, 19.196], [0.49, 2.726, 23.342], [2.448, 10.199, 17.642], [8.327, 4.476, 24.445], [1.604, 0.975, 23.055], [1.581, 9.628, 19.566], [0.492, 6.227, 23.346], [5.087, 2.702, 21.15], [1.546, 6.198, 19.632], [4.335, 7.982, 22.864], [4.367, 2.726, 24.814], [5.37, 4.914, 18.973], [5.507, 8.02, 19.266], [2.55, 1.266, 19.775], [2.408, 6.138, 13.306], [7.985, 4.218, 16.205], [0.826, 9.024, 12.067], [2.173, 0.61, 12.82], [9.497, 3.209, 15.753], [5.991, 7.724, 15.05], [10.336, 9.704, 16.661], [3.665, 6.611, 15.879], [1.412, 4.334, 13.33], [6.862, 9.402, 17.15], [0.271, 6.249, 21.25], [3.328, 5.063, 16.414], [2.57, 3.147, 12.633], [2.289, 7.872, 13.342], [7.017, 9.067, 12.568], [10.431, 2.659, 17.279], [8.249, 2.688, 20.812], [7.184, 7.949, 16.206], [8.868, 8.11, 15.314], [0.162, 0.838, 19.088], [6.672, 4.105, 17.521], [10.356, 10.232, 14.114], [6.953, 6.529, 17.278], [10.492, 3.674, 14.26], [8.762, 1.628, 15.673], [5.065, 4.328, 16.506], [3.678, 0.974, 17.575]]}, "structure_after_r2SCAN": {"cell_angstrom": [10.5, 10.5, 30.0], "elements": "O Si O Si O O O Si Si Si Si O O O O O O O Si O O O O O O O O Si Si O O O Si Si Si Si O O O O O Si O Si Si O O Si O O O Si Si Si O O Si O O O O O O O O O O Si Si O O Si O O O O Hf O Hf O Hf O O O O O O O Hf O O O O Hf O Hf Hf Hf Hf Hf O O O O O O O O Hf Hf O O O O O O O O Hf Hf O O Hf O Hf O O Hf O Hf O Hf O O Hf O Hf O Hf Hf O Hf O O O O O O O O O Ti O O O Ti O O Mo O Mo Mo O O Mo O O Mo O O O O O Mo", "tags": "111000110111011110001100110111010010110011110001111000000001000001000001122112111111121221121221221122221211112111222112122222222112112122121122111111111111111111111111111111", "positions_angstrom": [[5.692, 9.107, 11.442], [3.225, 1.781, 11.998], [6.385, 2.365, 9.753], [8.991, 2.382, 6.228], [5.299, 9.043, 7.127], [9.316, 6.219, 5.142], [1.48, 8.39, 14.686], [8.786, 1.021, 11.366], [4.609, 7.704, 7.71], [0.756, 5.478, 10.268], [6.158, 2.476, 11.369], [1.837, 9.778, 9.648], [9.418, 9.768, 7.49], [10.333, 1.173, 11.872], [7.048, 5.448, 9.623], [1.412, 7.0, 10.236], [4.378, 5.044, 9.48], [3.86, 3.095, 8.015], [1.38, 1.75, 6.587], [6.755, 5.609, 5.135], [3.224, 8.314, 11.466], [4.589, 7.868, 9.292], [10.026, 8.776, 5.141], [5.055, 3.831, 5.876], [5.873, 4.054, 11.551], [8.753, 1.241, 9.772], [8.08, 2.36, 7.582], [4.705, 7.952, 10.883], [10.65, 9.19, 15.239], [7.803, 7.499, 12.856], [10.437, 7.407, 7.34], [7.573, 1.919, 12.013], [5.292, 5.45, 5.808], [2.692, 6.386, 6.159], [2.53, 0.665, 9.212], [8.342, 5.941, 8.768], [5.292, 6.533, 11.37], [9.755, 5.544, 9.56], [0.071, 2.704, 6.5], [8.96, 0.892, 5.524], [1.813, 4.472, 9.506], [1.116, 8.582, 10.442], [4.176, 8.548, 13.885], [0.769, 0.132, 12.7], [9.948, 10.167, 5.991], [8.339, 5.241, 7.327], [8.464, 3.611, 5.309], [7.473, 1.573, 8.838], [8.48, 9.948, 11.616], [7.083, 9.891, 14.055], [4.865, 1.667, 11.979], [4.161, 2.634, 6.493], [5.199, 0.071, 7.642], [8.218, 5.172, 5.708], [0.951, 0.298, 5.989], [2.693, 2.35, 5.822], [10.4, 7.28, 5.709], [2.547, 5.174, 7.252], [3.906, 0.121, 8.62], [10.132, 8.704, 9.804], [8.208, 7.57, 8.609], [5.4, 6.366, 7.175], [3.919, 6.022, 5.125], [6.625, 0.3, 8.35], [1.715, 1.569, 8.15], [2.751, 1.633, 10.468], [4.995, 1.237, 6.516], [9.597, 8.398, 8.339], [3.162, 4.442, 8.58], [3.12, 7.67, 7.053], [1.366, 6.71, 5.307], [5.671, 5.241, 10.459], [0.8, 4.704, 19.329], [2.672, 9.849, 24.96], [2.673, 6.351, 24.964], [1.014, 2.795, 21.153], [5.015, 4.679, 20.806], [2.671, 2.848, 24.96], [4.905, 1.01, 20.887], [8.999, 6.3, 20.995], [1.947, 2.95, 19.196], [3.77, 6.348, 21.101], [3.715, 9.778, 21.108], [6.297, 6.361, 21.302], [2.828, 5.501, 17.779], [5.078, 4.601, 22.951], [6.927, 2.644, 17.765], [10.327, 4.606, 22.949], [3.823, 8.1, 24.536], [6.273, 9.938, 21.247], [0.976, 9.871, 21.275], [10.331, 8.099, 22.951], [3.43, 8.032, 19.324], [3.82, 1.099, 24.533], [7.598, 1.102, 23.147], [10.081, 0.977, 17.512], [1.237, 9.849, 23.431], [6.488, 6.35, 23.435], [4.827, 8.078, 20.819], [9.989, 4.492, 20.836], [10.324, 1.105, 22.948], [2.352, 4.601, 23.146], [10.364, 9.853, 24.899], [10.362, 2.853, 24.9], [1.0, 8.079, 19.375], [10.365, 6.351, 24.906], [2.891, 4.485, 15.033], [8.411, 4.684, 18.965], [10.127, 8.124, 20.835], [10.006, 1.134, 20.836], [7.602, 4.602, 23.145], [0.74, 5.009, 11.819], [3.282, 4.196, 20.0], [5.05, 0.912, 16.146], [5.074, 1.1, 22.95], [7.924, 6.35, 24.963], [5.114, 9.852, 24.908], [8.914, 9.904, 21.068], [7.532, 6.53, 19.624], [9.069, 1.101, 24.532], [5.667, 0.596, 18.969], [5.114, 6.348, 24.904], [9.074, 8.1, 24.534], [2.357, 8.1, 23.144], [3.82, 4.598, 24.534], [7.921, 2.853, 24.961], [7.604, 8.099, 23.146], [6.484, 2.852, 23.434], [7.923, 9.849, 24.961], [7.497, 9.792, 19.525], [8.761, 0.82, 18.942], [6.485, 9.85, 23.435], [3.454, 2.65, 17.606], [8.744, 8.178, 19.306], [1.235, 2.851, 23.431], [3.095, 10.292, 17.732], [9.072, 4.601, 24.534], [2.349, 1.1, 23.144], [2.297, 9.743, 19.66], [1.237, 6.352, 23.435], [5.782, 2.831, 21.219], [2.266, 6.305, 19.725], [5.079, 8.106, 22.953], [5.111, 2.85, 24.903], [5.985, 5.11, 19.053], [6.221, 8.13, 19.372], [3.254, 1.408, 19.868], [2.633, 6.304, 13.251], [8.481, 4.372, 16.27], [0.952, 9.084, 12.043], [2.327, 0.633, 12.811], [9.998, 3.38, 15.89], [6.45, 7.714, 15.284], [10.837, 9.865, 16.668], [3.957, 6.866, 15.791], [1.734, 4.48, 13.335], [7.477, 9.486, 17.25], [1.009, 6.38, 21.332], [3.829, 5.286, 16.33], [2.768, 3.197, 12.587], [2.694, 8.044, 13.316], [7.199, 9.048, 12.596], [11.007, 2.846, 17.362], [8.964, 2.805, 20.946], [7.737, 8.026, 16.306], [9.37, 8.188, 15.31], [0.85, 0.973, 19.149], [7.176, 4.29, 17.605], [10.525, 10.352, 14.091], [7.661, 6.631, 17.416], [10.898, 3.853, 14.332], [9.3, 1.786, 15.819], [5.598, 4.695, 16.536], [4.336, 1.061, 17.657]]}, "run_times": ["melt and quench of 2 cells with the learned potential PET-MAD, 64 runs (174 atoms): 2,381 to 6,620 s each on 4 vCPUs (AMD EPYC, Intel Xeon).", "r²SCAN relaxation, 127 runs (174 atoms): 99 to 1,526 s each on 16 vCPUs (AMD EPYC, Intel Xeon).", "HSE06 single point, 4 runs (174 atoms): 614 to 946 s each on 16 vCPUs (AMD EPYC, Intel Xeon)."]}